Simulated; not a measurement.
{"property": "capture of carriers at a defect's level", "host": "silicon", "formula": "Si", "space_group": "Fd-3m", "defect": "Ge on a site of Si next to Te on a site of Si", "symbol": "Ge_Si–Te_Si", "level": "(+2/+1)", "series": ["Capture at the levels of Ge_Si–Te_Si in silicon", "Capture at the (+2/+1) level of Ge_Si in silicon, alone and with a neighbouring defect", "Capture at the (+2/+1) level of Te_Si in silicon, alone and with a neighbouring defect"], "method": "Every value is calculated by DFT, and not measured, in our plane-wave PAW DFT code. Each is under its method's name: the screened hybrid HSE06; DD-r²SCAN, which is r²SCAN with a share of 1/ε∞ = 0.089 of unscreened exact exchange; the middle-range hybrid HISS; or plain r²SCAN, whose gap is too narrow. The cell has 216 sites, on r²SCAN's lattice, with a shifted 2×2×2 k-mesh and smooth cutoffs centred on 300 eV (HSE06 and HISS) and 360 eV (DD-r²SCAN and r²SCAN). Each charge's start came from a search of many sites, shapes and spins in r²SCAN and HSE06, on an earlier build. HSE06 relaxed those starts. To find two states that a downhill path joins, one charge's structure is then given the other charge and relaxed. Each method relaxed both states at those spins, and followed each along the line through the minima, with closed shells kept unpolarised. Lower electronic states were searched for at both minima's structures, and not at the other points. The points take a looser SCF tolerance than the default, which moved a test's energy by under 0.2 meV. Where the carrier leaves its orbital on the defect, the difference of the two curves is extended as a straight line. Levels have Kumagai and Oba's correction (Phys. Rev. B 89, 195205), and count from that method's own band edges. Cross-sections follow Alkauskas, Yan and Van de Walle (Phys. Rev. B 90, 075202), on each method's anharmonic curves. All take HSE06's electron–phonon coupling with the bands within 26 meV of the edge, uncorrected for the cell's charge, and a point charge's Sommerfeld factor at HSE06's harmonic mean mass. That analysis is by our own code. There is no spin–orbit coupling, dispersion term, vibrational entropy or narrowing of the gap by vibrations.", "lab_check": {"result": "This kind missed most of the marks that were set before it was compared with measurements. Only its levels passed. The figures are HSE06's, mostly for Si, Ge and GaN, and no gate oxide or silicon nitride was checked.", "levels": "Passed in HSE06 and DD-r²SCAN, and missed in the other two. 55 of 57 were found, and missed by 0.13 eV on average (10% of the gap), and by up to 0.67. DD-r²SCAN's missed by 0.13, HISS's by 0.18 and r²SCAN's by 0.28. Differences within a host missed by 0.14 eV, which is 90% of their mean size, though those over 0.2 eV had the right sign in 93% of pairs. The only three in oxides (Ga₂O₃ and ZnO) were all about 0.4 eV too shallow (34 to 71% of their depth). HSE06's gaps of GaN and AlN are 8% too narrow, and the other hybrids' 5 to 16% too wide. Oxides' gaps may be further off.", "relaxation_energies": "Missed. 20 were too large by 0.17 eV on average (53% of the measured mean), as an offset and not a factor, and the other hybrids' were larger still. In GaN about 0.07 eV of that comes from how the measured ones are defined. Changes within a host were good to 28%, and those over 0.1 eV had the right sign in 96% of pairs. Ten phonon energies were 37% too low, largely as they leave out the ions beyond the cell.", "light": "Missed. All 16 energies were too low, by 0.45 eV on average (17%; DD-r²SCAN's missed by 12% and HISS's by 11%) and by up to 1.3 in ZnO, though changes over 0.2 eV within a host all had the right sign. Ten widths in GaN were within 11% on average, but their order was unreliable.", "cross_sections": "Missed badly. 30 of 44 got a value. The 16 that release under three times their relaxation energy were off by a median factor of 10, and by up to 10⁵. The other 14 were off by a median factor of about 6,000, and by up to 10¹⁰ or more, nearly all too low, as were all 7 at attractive centres.", "barriers": "Missed. The cross-sections' own had a value for only 11, which missed by 0.02 eV on average, or as much as their size. Of the 16 classical barriers on the curves, 8 were under 0.1 eV, and the rest were 0.12 to 2.3 eV. So a high barrier or a small cross-section here doesn't show that the real capture is slow."}, "known_error": "A random sample, of 69 levels of 25 defects, was repeated in HSE06 in a cell about twice as large, at one k-point. In gaps over 2 eV the levels moved by 0.3% of the gap on average, the relaxation energies by 1.5% of their mean and the barriers by 5% of theirs. In narrower gaps those were 1.3%, 7% and 27%, the last mostly in a few cases. Cross-sections typically moved under twofold, but at worst by over 10⁵ (in Ge). By the later, fuller set of those repeats, about one in nine distances between the minima, and one in seven Huang–Rhys factors, moved by 10% or more. Searching 26 crossings in all coordinates changed their barriers by about 20% of their mean, and lowered 5 by over 0.1 eV. In a small cell, VASP's HSE06 repeated 172 sums of the two relaxation energies to 0.3% of their mean in the wider gaps, and to 0.5% in the narrower. In one more it ended in another electronic state, and was 55% higher. A barrier that rests on an extended curve is rough. Searching 61 defects again, with three times the random moves, found a lower state at 7 of their 183 stable charges (4%).", "definitions": "Q is the mass-weighted distance along the straight line from the higher charge's minimum (x = 0) to the lower's (x = 1). A charge's relaxation energy is its energy at the other's structure above its own minimum. Its phonon energy is from the cell's curvature along Q about that minimum, and its Huang–Rhys factor counts the phonons in its relaxation. A barrier on the curves is the least classical energy at which the two states meet, with the carrier at its band's edge. Tunnelling or a crossing off the line can make a real activation energy far lower, and a repulsive centre's field adds to it. Marcus's is (released − λ)²/4λ, for the mean relaxation energy λ, where the two are within twofold. A capture is inverted if it releases more than the final charge's relaxation energy. Light's energies are vertical ones, between the level and that band's edge. They're given where they lie in the gap and both charges keep the carrier on the defect, and don't show that it glows. A width is at half height, for a Gaussian. It takes one vibration along the line for all those in the cell, and so is narrower than they would give wherever soft and stiff ones both take part. A cross-section is for direct capture by many phonons alone, into one final structure, and is the coefficient over √(3kT/m), with the density-of-states mass. It leaves out capture through excited or hydrogen-like states, other vibrations, Auger capture and light, so a real one can be far larger. The carrier is taken to be in its band, though many oxides trap holes by themselves. A host's atom between the sites, with an empty site beside it, has sometimes just swung aside by about 1 Å, with its bonds whole. A small v is a vacancy.", "band_gap_eV": {"HSE06": 1.14, "DD-r²SCAN": 1.15, "HISS": 1.42, "r²SCAN": 0.77}, "level_above_valence_band_eV": {"HSE06": 0.75, "DD-r²SCAN": 0.69, "HISS": 1.03, "r²SCAN": 0.41}, "distance_between_the_minima_u½Å": {"HSE06": 0.45, "DD-r²SCAN": 0.47, "HISS": 0.46, "r²SCAN": 0.42}, "longest_move_of_an_atom_Å": {"HSE06": 0.03, "DD-r²SCAN": 0.03, "HISS": 0.04, "r²SCAN": 0.03}, "states": [{"charge": 2, "net_spin_μB": 0, "structure_in_HSE06": "One Ge lies 0.31 Å from a 4-fold site of Si, with 3 Si at 2.39 Å and 1 Te at 2.69 Å. One Te lies on a 4-fold site of Si, with 3 Si at 2.61 Å and 1 Ge at 2.69 Å. Those two atoms are 2.69 Å apart.", "relaxation_energy_eV": {"HSE06": 0.03, "DD-r²SCAN": 0.03, "HISS": 0.03, "r²SCAN": 0.02}, "phonon_energy_meV": {"HSE06": 33, "DD-r²SCAN": 34, "HISS": 33, "r²SCAN": 34}, "Huang_Rhys_factor": {"HSE06": 0.8, "DD-r²SCAN": 0.89, "HISS": 0.85, "r²SCAN": 0.72}}, {"charge": 1, "net_spin_μB": 1, "structure_in_HSE06": "One Ge lies 0.34 Å from a 4-fold site of Si, with 3 Si at 2.37 Å and 1 Te at 2.72 Å. One Te lies on a 4-fold site of Si, with 3 Si at 2.64 Å and 1 Ge at 2.72 Å. Those two atoms are 2.72 Å apart.", "relaxation_energy_eV": {"HSE06": 0.02, "DD-r²SCAN": 0.03, "HISS": 0.03, "r²SCAN": 0.02}, "phonon_energy_meV": {"HSE06": 32, "DD-r²SCAN": 32, "HISS": 31, "r²SCAN": 32}, "Huang_Rhys_factor": {"HSE06": 0.78, "DD-r²SCAN": 0.87, "HISS": 0.82, "r²SCAN": 0.7}}], "electron_capture": {"reaction": "Ge_Si–Te_Si(+2) + e⁻ → Ge_Si–Te_Si(+1)", "centre": "attractive", "energy_released_eV": {"HSE06": 0.38, "DD-r²SCAN": 0.46, "HISS": 0.39, "r²SCAN": 0.36}, "barrier_rests_on_an_extended_curve_in": "HSE06, HISS and r²SCAN", "barrier_on_the_curves_eV": {"HSE06": "1.5 to 2.4, by where the extension begins", "DD-r²SCAN": "not found, as too few points count", "HISS": "1.5 to 2.5, by where the extension begins", "r²SCAN": "1.5 to 2.4, by where the extension begins"}, "Marcus's_barrier_eV": {"HSE06": 1.25, "DD-r²SCAN": 1.58, "HISS": 1.21, "r²SCAN": 1.21}, "emitted_light_eV": {"HSE06": 0.36, "DD-r²SCAN": 0.43, "HISS": 0.36, "r²SCAN": 0.34}, "its_width_at_0_K_eV": {"HSE06": 0.07, "DD-r²SCAN": 0.07, "HISS": 0.07, "r²SCAN": 0.06}, "absorbed_light_that_frees_the_carrier_eV": {"HSE06": 0.41, "DD-r²SCAN": 0.49, "HISS": 0.42, "r²SCAN": 0.38}, "no_cross_section": "No usable electron–phonon coupling was obtained."}, "hole_capture": {"reaction": "Ge_Si–Te_Si(+1) + h⁺ → Ge_Si–Te_Si(+2)", "centre": "repulsive", "energy_released_eV": {"HSE06": 0.75, "DD-r²SCAN": 0.69, "HISS": 1.03, "r²SCAN": 0.41}, "barrier_on_the_curves_eV": {"HSE06": "over 2.5", "DD-r²SCAN": "over 2.5", "HISS": "over 2.5", "r²SCAN": 1.2}, "Marcus's_barrier_eV": {"HSE06": "over 2.5", "DD-r²SCAN": "over 2.5", "HISS": "over 2.5", "r²SCAN": 1.64}, "emitted_light_eV": {"HSE06": 0.73, "DD-r²SCAN": 0.66, "HISS": 1.0, "r²SCAN": 0.39}, "its_width_at_0_K_eV": {"HSE06": 0.07, "DD-r²SCAN": 0.08, "HISS": 0.07, "r²SCAN": 0.07}, "absorbed_light_that_frees_the_carrier_eV": {"HSE06": 0.78, "DD-r²SCAN": 0.72, "HISS": 1.06, "r²SCAN": 0.44}, "doubts_on_the_cross_section": "In HSE06 the capture releases over three times its relaxation energy, where one vibration gives far too little, and other routes usually take over. The coupling along the line is very weak, as it is where symmetry forbids it, so other vibrations, or a band just past the edge, may carry the capture.", "direct_multiphonon_cross_section_at_300_K_cm²": {"HSE06": "under 1e-24", "DD-r²SCAN": "under 1e-24", "HISS": "under 1e-24", "r²SCAN": "under 1e-24"}, "in_HSE06": {"coupling_eV_per_u½Å": 0.0003, "coupling_taken_at": "Ge_Si–Te_Si(+2)", "Sommerfeld_factor_at_300_K": 0.042}}, "agreement_between_methods": {"the_level_lies": {"in the gap's upper half": "HSE06, DD-r²SCAN, HISS and r²SCAN"}, "the_electron's_capture_is": {"inverted": "HSE06, DD-r²SCAN, HISS and r²SCAN"}, "the_hole's_capture_is": {"inverted": "HSE06, DD-r²SCAN, HISS and r²SCAN"}, "range_of_λ_among_the_hybrids_as_percent_of_its_mean": 12}, "atoms_in_HSE06": {"orbital_that_takes_the_carrier": "By Löwdin's projections at x = 0.5 and one k-point, which can make like atoms differ, it has 10% on Ge1 (mostly p), 9% on Si5 (mostly p), 9% on Si4 (mostly p), 8% on Te1 (mostly s) and 7% on Si6 (mostly p), and 21% on the half of the atoms that is furthest from the defect.", "bonds_and_near_distances_that_change_most_Å_from_+2_to_+1": ["Ge1–Te1 2.691 → 2.722", "Si5–Te1 2.610 → 2.638", "Si4–Te1 2.610 → 2.637", "Si6–Te1 2.611 → 2.636", "Si3–Ge1 2.387 → 2.375", "Si1–Ge1 2.386 → 2.375"], "columns": "atom | place at x = 0, in Å from the defect's middle | move to x = 1, in Å | moments at x = 0 and 1, in μB", "nearest_atoms": ["Ge1 | 0.78 -0.78 -0.78 | 0.02 -0.02 -0.02 | 0.00 0.08", "Te1 | -0.78 0.78 0.78 | 0.00 0.00 0.00 | 0.00 0.04", "Si1 | -0.82 -2.03 -2.03 | 0.01 0.00 0.00 | 0.00 0.01", "Si2 | 2.03 -2.03 0.82 | 0.00 0.00 -0.01 | 0.00 0.01", "Si3 | 2.03 0.82 -2.03 | 0.00 -0.01 0.00 | 0.00 0.01", "Si4 | 0.74 2.28 2.28 | 0.01 0.02 0.02 | 0.00 0.07", "Si5 | -2.28 -0.74 2.28 | -0.02 -0.02 0.02 | 0.00 0.07", "Si6 | -2.28 2.28 -0.75 | -0.01 0.01 -0.01 | 0.00 0.07"]}, "curves_in_HSE06": {"columns": "x | Q in u½Å | the cell's energy in eV above its own minimum, of Ge_Si–Te_Si(+2) | of Ge_Si–Te_Si(+1). Brackets mark a point that the curve leaves out, as one charge's electrons are changing their state there or before it, and a dash one that wasn't obtained.", "points": ["-9.20 | -4.13 | 2.619 | –", "-6.89 | -3.09 | 1.415 | (1.632)", "-4.62 | -2.07 | 0.613 | (0.814)", "-2.29 | -1.03 | 0.145 | 0.274", "0.00 | 0.00 | 0.000 | 0.025", "0.25 | 0.11 | 0.002 | 0.014", "0.50 | 0.22 | 0.007 | 0.006", "0.75 | 0.34 | 0.015 | 0.002", "1.00 | 0.45 | 0.027 | 0.000", "3.37 | 1.51 | 0.293 | 0.136", "5.99 | 2.69 | 0.895 | 0.590", "8.77 | 3.94 | 1.849 | 1.386", "11.79 | 5.29 | 3.212 | 2.582"]}, "host_crystal": {"primitive_cell_Å": ["0.0000 2.7221 -2.7221", "-2.7221 -2.7221 0.0000", "0.0000 2.7221 2.7221"], "supercell_matrix": [[-3, -6, -3], [-3, 0, 3], [-3, 0, -3]], "nearest_image_Å": 16.3, "means_over_directions_in_HSE06": {"optical_permittivity": 11.22, "static_permittivity": 11.2}, "masses_of_one_band_and_valley_in_HSE06": {"electron": {"density_of_states": 0.32, "harmonic_mean": 0.26}, "hole": {"density_of_states": 0.57, "harmonic_mean": 0.22}}}, "run_times": ["HSE06 relaxation and search for lower electronic states in our DFT code, 3 runs (216 atoms): 25 to 35 s each on one H100.", "HSE06 in our DFT code: both charges' relaxations, the points of both curves, and the searches for lower electronic states (216 atoms): 301 s on one H100.", "HSE06 relaxation of the perfect supercell, and band edges in the primitive cell, in our DFT code (216 atoms): 23 s on one H200.", "HSE06 electron–phonon couplings with the band edges in our DFT code (216 atoms): 245 s on one H100.", "DD-r²SCAN in our DFT code: both charges' relaxations, the points of both curves, and the searches for lower electronic states (216 atoms): 415 s on one H100.", "DD-r²SCAN relaxation of the perfect supercell, and band edges in the primitive cell, in our DFT code (216 atoms): 19 s on one H200.", "HISS in our DFT code: both charges' relaxations, the points of both curves, and the searches for lower electronic states (216 atoms): 306 s on one H100.", "HISS relaxation of the perfect supercell, and band edges in the primitive cell, in our DFT code (216 atoms): 29 s on one H100.", "r²SCAN in our DFT code: both charges' relaxations, the points of both curves, and the searches for lower electronic states (216 atoms): 2,579 s on 32 vCPUs (AMD EPYC 9755).", "r²SCAN relaxation of the perfect supercell, and band edges in the primitive cell, in our DFT code (216 atoms): 34 s on 32 vCPUs (AMD EPYC)."]}